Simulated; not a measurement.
{"formula": "Cu2Ga2SeS3", "space_group": "C2", "property": "doping limits", "method": {"name": "r²SCAN supercells of the charged native defects, at one k-point, corrected for their size, and set against HSE06's band edges", "program": "VASP 6.6.1, with our DFT code for the band edges and the permittivity, and pydefect 0.10.1 for the correction", "known_error": "Where two crystals' limits differed by 0.75 eV or more, the one with the lower value had reached the higher measured carrier density in 26 of 26 p-type pairs, mostly against three oxides, and 36 of 47 n-type ones, and in wide gaps the limits can be too hopeful by 0.7 eV or more."}, "notes": ["The limits are from vacancies of Cu, Ga, Se and S; interstitial Cu, Ga, Se and S; the antisites S on Cu, S on Ga, Se on Cu, Se on Ga, Cu on S, Cu on Se, Ga on S, Ga on Se, Ga on Cu and Cu on Ga. Net charges are in brackets, with any spin. With its electrons paired, each is taken at its usual charges, or, if it has none, at growing charges of both signs, up to one that is too great for it, and beyond 4 only as far as its ions' full charges lead. Unpaired electrons are tried where one of those states has a level for them. A listed state needn't be the defect's stable one anywhere in the gap, and at a high charge may include carriers that the host traps beside it. The supercell has 48 atoms, and its images lie 10.0 Å apart. There, at one mean-value k-point, away from Γ, VASP relaxed 111 defect structures with PBEsol, and then, with r²SCAN, each defect's best at each charge that it held. A relaxation stops, often at its first step in the second functional, once it is predicted to gain under 4 meV more in the first or 8 meV in the second, and that gain is counted. One that runs out of steps may have up to 50 meV left. The size correction (after Kumagai and Oba) uses a static permittivity of 9.9 to 10.7 by axis.", "A limit is the Fermi level at which the first of these native defects costs nothing, and says nothing of whether a dopant dissolves or is shallow.", "The remaining notes are on the crystal's structure and ground state.", "r²SCAN puts Cu's and Ag's filled d levels too high, so such a compound's gap is typically 0.6 to 1.1 eV too narrow, and can close."], "structure": {"cell": {"a": 11.926, "b": 5.38, "c": 5.397, "beta": 116.67}, "sites": [["Cu", "4c", 0.1324, 0, 0.8679], ["Ga", "4c", 0.1267, 0.4804, 0.3825], ["Se", "2a", 0, 0.7444, 0], ["S", "2b", 0, 0.2353, 0.5], ["S", "4c", 0.2498, 0.2355, 0.2522]], "relaxed_in": "r²SCAN", "starting_structure": "a calculated one from the Open Quantum Materials Database"}, "values": {"host_band_gap_eV": 1.93, "p_type_limit_above_valence_band_eV": -0.24, "n_type_limit_below_conduction_band_eV": 0.65, "growth_for_these_limits": "the best for each doping"}, "ground_state": {"method": "r²SCAN", "program": "our DFT code", "energy_above_hull_meV_per_atom": 5, "magnetic_order": "none"}, "notes_on_the_results": {"notes": ["Aligned by the mean electrostatic potential, HSE06's valence-band top lies 0.67 eV below r²SCAN's, and its conduction-band bottom 0.19 eV above r²SCAN's, whose gap is 1.07 eV with the supercell's settings. The chemical potentials are bounded by the crystal's competing phases, calculated in our DFT code with r²SCAN at 0 K. Any lower form of its own formula is ignored. These energies put the crystal 5 meV per atom above its competing phases of other formulas, which is within the functional's error, so it is taken as level with them, which narrows the chemical potentials' range or fixes them.", "p-type limit: −0.24 eV, counted from the valence-band top into the gap, and so inside the band. Only with the Fermi level there would Ga on Cu (2+) cost nothing. By HSE06's edges that is too near the edge to tell whether p-type doping is hindered. This is with chemical potentials, counted from the elements at 0 K, of −0.48 eV for Cu, −1.82 eV for Ga, 0.00 eV for Se and −0.27 eV for S, in equilibrium with elemental Se, solid CuGaS₂ from the Materials Project, solid CuGaSe₂ from the Materials Project and solid Cu₂GaSe₃ from OQMD. The limit depends on how stable solid Cu₂GaSe₃ really is, for which only a predicted structure was used.", "In that growth, with the Fermi level at the valence-band top, the formation energies, in the order in which the donors would pin it, are 0.48 eV for Ga on Cu (2+), 2.23 eV for the S vacancy (2+), 2.27 eV for the Se vacancy (2+), 3.56 eV for interstitial Ga (3+), 1.24 eV for interstitial Cu (+), 1.59 eV for Se on Ga (+), 5.09 eV for Ga on Se (3+), 3.52 eV for interstitial Ga (2+, spin 1/2), 1.89 eV for Ga on Cu (+, spin 1/2), 2.12 eV for S on Ga (+), 2.15 eV for Se on Cu (+), 2.54 eV for S on Cu (+), 2.64 eV for Cu on S (+), 2.84 eV for Cu on Se (+), 3.44 eV for the Se vacancy (+, spin 1/2), 3.53 eV for the S vacancy (+, spin 1/2), 3.66 eV for Ga on Se (+), 3.68 eV for Ga on S (+) and 3.86 eV for interstitial Ga (+). Where a defect costs more at a greater charge, by these energies it never takes that charge with the Fermi level in the gap. Ga on Cu (2+) has 3 S at 2.31 Å and 1 Se at 2.39 Å, where Cu had 3 S at 2.29 Å and 1 Se at 2.43 Å.", "n-type limit: 0.65 eV, counted from the conduction-band bottom into the gap. With the Fermi level there, the Cu vacancy (−) and Cu on Ga (−, spin 1/2) cost nothing. This is with chemical potentials, counted from the elements at 0 K, of 0.00 eV for Cu, −1.11 eV for Ga, −0.59 eV for Se and −0.87 eV for S, in equilibrium with elemental Cu, solid CuGaS₂ from the Materials Project and solid CuGaSe₂ from the Materials Project.", "In that growth, with the Fermi level at the conduction-band bottom, the formation energies, in the order in which the acceptors would pin it, are −0.65 eV for the Cu vacancy (−), −0.65 eV for Cu on Ga (−, spin 1/2), −1.26 eV for Cu on Ga (2−), −0.43 eV for the Ga vacancy (3−), 0.64 eV for the Ga vacancy (2−, spin 1/2), 1.13 eV for the S vacancy (2−), 1.75 eV for the Se vacancy (2−), 2.87 eV for Cu on S (3−), 3.06 eV for Cu on Se (3−), 3.87 eV for Ga on S (3−), 3.88 eV for Ga on Se (3−), 1.35 eV for the S vacancy (−, spin 1/2), 2.77 eV for Cu on Se (2−, spin 1/2), 3.08 eV for Ga on Se (2−, spin 1/2), 3.09 eV for interstitial S (2−), 3.09 eV for Ga on S (2−, spin 1/2), 1.81 eV for the Se vacancy (−, spin 1/2), 3.63 eV for interstitial Se (2−), 2.07 eV for Cu on S (−), 2.15 eV for Cu on Se (−), 2.83 eV for Ga on Se (−), 2.83 eV for Ga on S (−), 3.06 eV for interstitial S (−, spin 1/2) and 3.74 eV for interstitial Se (−, spin 1/2). Where a defect costs more at a greater charge, by these energies it never takes that charge with the Fermi level in the gap. Around the Cu vacancy (−), its 3 nearest S (at first 2.29 Å away) move about 0.05 Å inwards, and its nearest Se (at first 2.43 Å away) moves about 0.15 Å inwards.", "S on Cu (3+), S on Cu (2+), S on Ga (3+), S on Ga (2+), Se on Cu (3+), Se on Cu (2+), Se on Ga (3+), Se on Ga (2+), Cu on S (3+), Cu on S (2+), Cu on Se (3+), Cu on Se (2+), Ga on S (3+), Ga on S (5+), Ga on S (2+), Ga on S (4+), Ga on Se (5+), Ga on Se (2+) and Ga on Se (4+) are left out, since each doesn't hold that charge here, and takes electrons from the valence band or from distant atoms. Cu on S (2−) and Cu on S (4−) are left out, since each doesn't hold that charge here, and gives electrons to the conduction band or to distant atoms. Whether a defect holds a charge was tested only in PBEsol or r²SCAN, so a state that is left out might be held with the Fermi level between r²SCAN's band edge and HSE06's. The p-type limit lies beyond r²SCAN's own band edge, so such a state could pin the Fermi level sooner. A hole or an electron in a wide orbital that is made of a band's own states is taken to move with that band's edge from r²SCAN to HSE06. The formation energies above include that change, which is 1.35 eV for Ga on Se (3+) and 0.67 eV for the Ga vacancy (2−, spin 1/2)."]}, "run_times": {"this_property": ["Our DFT code, r²SCAN single point (8 atoms, 60 k-points): 6 s on 4 vCPUs (AMD EPYC).", "Our DFT code, HSE06 single point (8 atoms, 5×5×5 k-mesh): 72 s on 16 vCPUs (AMD EPYC).", "Our DFT code, r²SCAN single point with band energies (8 atoms, 128 k-points, bands at 4 k-points): 9 s on 4 vCPUs (AMD EPYC).", "Our DFT code, r²SCAN DFPT Γ-point phonons, permittivity and Born charges with their ground state (8 atoms, 128 k-points, 432-point k-mesh for the density and further k-points of its own for the field's response): 2.0 min on 16 vCPUs (AMD EPYC).", "pydefect, finite-size charge corrections, 156 runs: 2 to 4 s each on 4 vCPUs, summing to 5.7 min.", "Its runs, timed or not, include those on the perfect crystal, and any on an element, but not those behind its hull of competing phases."]}}